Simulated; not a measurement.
{"formula": "NbPd5Pt6", "space_group": "Immm", "property": "optical response and colour of a metal", "method": {"name": "r²SCAN", "program": "dft", "known_error": "In our tests on 21 metals, its reflectance near 633 nm missed the measured one by 4 percentage points in the median, but by 19 to 28 in copper, TiN and AuAl₂, and in an earlier test by 38 in VN."}, "notes": ["The spectrum is that of independent particles, without local fields or spin–orbit coupling. The free electrons' damping isn't calculated, but taken as 0.1 eV. The transitions between bands are smeared by 0.1 eV, and their lifetimes, which would smooth peaks and dips, are left out.", "A reflectance is a flat surface's at normal incidence, and the colour is that of its mirror reflection in daylight. They and ε are means over polarisations. The film is free-standing and has that mean ε, and the sunlight is AM1.5G. The sphere is far smaller than the wavelength, and a value for a range is a mean over photon energy.", "The lowest plasmon is taken as the first energy at which ε₁ rises through zero with an ε₂ under 2, or under 5 if that zero is sharp."], "structure": {"cell": {"a": 3.911, "b": 7.937, "c": 11.765}, "sites": [["Nb", "2a", 0, 0, 0], ["Pd", "2d", 0.5, 0, 0.5], ["Pd", "4i", 0, 0, 0.3358], ["Pd", "4j", 0.5, 0, 0.1656], ["Pt", "4h", 0, 0.2569, 0.5], ["Pt", "8l", 0, 0.2466, 0.1656]], "relaxed_in": "r²SCAN", "starting_structure": "a calculated one from the Alexandria database"}, "values": {"unscreened_plasma_energy_of_free_electrons_eV": 4.07, "least_unscreened_plasma_energy_over_polarisations_eV": 3.96, "polarisation_of_plasmon_and_onset": "none, as they are those of the mean ε", "lowest_plasmon_eV": null, "interband_onset_eV": null, "reflectance_percent": {"450 nm": 66, "550 nm": 69, "633 nm": 69, "650 nm": 70}, "permittivity_at_633_nm": {"ε1": -14, "ε2": 31}, "interband_ε2": {"0.5 eV": 148, "0.75 eV": 93, "1 eV": 63, "1.25 eV": 46, "1.5 eV": 42, "2 eV": 30, "3 eV": 16, "5 eV": 5.4}, "plasmonic_quality_−ε1/ε2_at_633_nm": 0.46, "colour_CIELAB": {"L*": 86, "a*": 0, "b*": 2, "C*": 2}, "sunlight_absorbed_by_an_opaque_piece_percent": 28, "daylight_through_a_10_nm_film_percent": 14, "width_of_hyperbolic_range_eV": 0.0, "absorption_of_a_small_sphere_in_water_um2_per_um3": {"400 to 700 nm": 11, "700 to 1350 nm": 2.8}, "mean_interband_ε2_from_800_to_2500_nm": 72}, "ground_state": {"method": "r²SCAN", "program": "dft", "energy_above_hull_meV_per_atom": 0, "magnetic_order": "none"}, "notes_on_the_results": {"notes": ["The free electrons' plasma energy is 4.07 eV (4.3 along a, 4.0 along b and 4.0 along c). The mean ε₁ first rises through zero at 8.24 eV, but with an ε₂ of 2.8 that is too damped to count as a plasmon. With such a loss a zero counts only if its width is under a fifth of its energy, and this one's width is 4.16 eV. The mean ε has no plasmon up to 24 eV.", "The mean ε₂ of the transitions between bands is already over 1 at 0.3 eV, the lowest energy that is looked at, so no onset is given.", "At 633 nm, depending on the polarisation, it reflects 70% along a, 67% along b and 71% along c, a contrast of 4 points.", "The absorption of a small sphere of it in water has no strong, clear peak between 0.5 and 5 eV, but rises to 98 μm² per μm³ by 5 eV. The sphere's plasmon needs ε₁ near −3.5 and a small ε₂."]}, "run_times": {"this_property": ["r²SCAN single point with independent-particle optics (12 atoms, 324 k-points, 162-point k-mesh for the optics, 223 bands, k·p interpolation between the k-points): 5.7 min on 4 vCPUs (Intel Xeon)."]}}